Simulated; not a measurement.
{"formula": "Sb2S3", "space_group": "Pnma", "property": "point defect", "of": {"defect": "Sn on Sb's site", "site": ["Sb", "4c", 0.3525, 0.25, 0.9652]}, "method": {"name": "DD-RSH-CAM supercell at one k-point, with the atoms relaxed from where r²SCAN+rVV10 left them after a search in PBEsol, and corrected for its size, with r²SCAN+rVV10's changes of energy in a larger supercell of 120 atoms", "program": "VASP 6.6.1, with our DFT code for the band gap and the permittivities, and pydefect 0.10.1 for the correction", "known_error": "Seventeen donors' levels were 0.19 eV from measured ones on average, but the six deeper than 0.1 eV were 0.4 off and the worst 1.7; those tests had no larger supercell and no relaxation in the hybrid."}, "notes": ["Only the nearest neighbours are listed, so longer bonds may be left out. An element's sites are numbered in the order in which the structure lists them.", "The remaining notes are on the crystal's structure and ground state.", "The gap in r²SCAN+rVV10 is typically 20 to 30% too narrow, by our tests."], "caution": "Some of these results are doubtful; see the notes after them.", "values": {"host_band_gap_eV": 1.75}, "structure": {"cell": {"a": 11.472, "b": 3.841, "c": 11.215}, "sites": [["Sb", "4c", 0.029, 0.25, 0.1734], ["Sb", "4c", 0.3525, 0.25, 0.9652], ["S", "4c", 0.0496, 0.25, 0.6224], ["S", "4c", 0.2048, 0.25, 0.3092], ["S", "4c", 0.376, 0.25, 0.5607]], "relaxed_in": "r²SCAN+rVV10", "starting_structure": "a measured one from the Crystallography Open Database"}, "ground_state": {"method": "r²SCAN+rVV10", "program": "our DFT code", "energy_above_hull_meV_per_atom": 0, "magnetic_order": "none"}, "notes_on_the_results": {"notes": ["Charges from +1 to −1 were calculated, in a supercell of 60 atoms whose images lie 11.2 Å apart. There, at one mean-value k-point, away from Γ, VASP relaxed 25 defect structures with PBEsol, and then, with r²SCAN+rVV10, the best at each charge that the defect held. A relaxation stops, often at its first step in the second functional, once it is predicted to gain under 4 meV more in the first or 8 meV in the second, and that gain is counted. One that runs out of steps may have up to 50 meV left. The size correction (after Kumagai and Oba) uses a static permittivity of 11 to 124 by axis. Each of two sites of Sb had its own search through the charges. The numbers here are for the site Sb2, on which the defect costs least in r²SCAN+rVV10, to within 0.05 eV, at a charge of +1.", "VASP then relaxed the perfect cell and four of the defect's structures in DD-RSH-CAM, on the same lattice but without dispersion forces. The perfect cell's atoms moved by up to 0.06 Å, which gained 0.57 eV, and the defect's structures were given the same moves beforehand. The valence-band top is the perfect cell's highest level, moved by r²SCAN's step from its k-point to the true top. The gap of 1.75 eV is DD-RSH-CAM's by our DFT code on r²SCAN's structure, less the 0.04 eV by which relaxing narrowed it at the cell's k-point. These values leave out spin–orbit coupling, which narrows the ground state's gap by 0.05 eV. DD-RSH-CAM's share of exact exchange falls from 100% at short range to 9% at long range, which is the inverse of the crystal's electronic permittivity, and is half way between at 0.4 Å.", "With r²SCAN+rVV10, VASP also relaxed the states that are stable or nearly so in a larger supercell, of 120 atoms whose images lie 16.0 Å apart, and corrected them likewise. That changed their energies by 0.00 eV at +1, +0.01 eV at 0 and +0.01 eV at −1. DD-RSH-CAM wasn't run in that cell, and its energies at those charges are given the same changes.", "As the Fermi level rises through the gap, the defect's charge goes from +1 to −1. (+1/−1) lies 0.65 eV above the valence-band top and 1.10 eV below the conduction-band bottom. It takes more than one electron at once (negative U), and there the charge 0 lies 0.14 eV higher.", "Counting from the valence-band top, the study from r²SCAN+rVV10's energies, in HSE06's gap of 1.8 eV, has (+1/−1) at 0.65 eV. That puts (+1/−1) 1.18 eV below HSE06's conduction-band bottom.", "At a charge of −1, it has 5 S at 2.64 to 2.85 Å, where Sb had 5 S at 2.41 to 2.81 Å, and lies 0.3 Å off the site. At a charge of +1, it has 5 S at 2.40 to 2.58 Å, where Sb had 5 S at 2.41 to 2.81 Å, and lies 0.5 Å off the site.", "The defect's own relaxation in DD-RSH-CAM gained 0.03 eV at +1, 0.01 eV at 0 and 0.04 eV at −1.", "The following capture's numbers are only for information, and aren't settled, since one of its two states isn't counted as stable. At a charge of 0 the defect can capture an electron from the conduction-band bottom, which frees 1.24 eV. The atoms then move, by 5.5 amu^½ Å in mass-weighted distance, and give 0.61 eV to phonons, so the emission peaks at 0.63 eV. Of that relaxation, 0.14 eV is the correction for the cell's size, mostly for the ions' polarisation beyond it. The motion and its forces are only those within the cell. By the forces that set off that motion, the phonons' mean energy is 24 meV, and so the Huang–Rhys factor is 25. That makes the band 0.29 eV wide at half its height in the cold, and 0.43 eV at 300 K. The two states' parabolas cross 0.16 eV up, which is the classical barrier to capture without light. Any error in DD-RSH-CAM's gap passes into these energies. This capture is at the level (0/−1), 0.51 eV above the valence-band top and 1.24 eV below the conduction-band bottom. That isn't among the levels above, since the state at a charge of 0 misses being stable by 0.14 eV where it comes nearest. In that state, with one unpaired electron and 39% of the atoms' spin on one Sn, it has 5 S at 2.49 to 2.74 Å, where Sb had 5 S at 2.41 to 2.81 Å.", "The levels on the other site are only for information, and are from r²SCAN+rVV10's energies in the first supercell, counted from HSE06's valence-band top. On Sb1 it costs 0.06 eV less in mid-gap, and has (+1/−1) at 0.53 eV.", "The remaining notes are on the crystal's structure and ground state.", "Only estimates put some other structures of this formula higher, so one may still be lower. They rest partly on a stored DFT result in ABINIT's r²SCAN, shifted by a fit to the scale of our DFT code's r²SCAN+rVV10, and partly on a structure that a learned potential relaxed, and DFT didn't."]}, "run_times": {"this_property": ["Our DFT code, r²SCAN DFPT permittivity and Born charges with their ground state (20 atoms, 32 k-points, further k-points of its own for the field's response): 79 s on 16 vCPUs (AMD EPYC).", "Our DFT code, RPA@r²SCAN dielectric matrix at one q-point with its ground state (20 atoms, 2 k-points, 2,061 empty bands, 150 eV screening cutoff): 2.0 min on 16 vCPUs (Intel Xeon).", "Our DFT code, DD-RSH-CAM single point (20 atoms, 32 k-points): 63 s on 32 vCPUs (AMD EPYC).", "Our DFT code, DD-RSH-CAM's screened stand-in single point with band energies (20 atoms, 32 k-points, bands at 1 k-point): 82 s on 32 vCPUs (AMD EPYC).", "Our DFT code, r²SCAN single point, 2 runs (20 atoms): 10 s (20 k-points) and 14 s (90 k-points) on 4 vCPUs.", "Our DFT code, r²SCAN single point with band energies, 6 runs (20 atoms): from 13 s (48 k-points, bands at 4 k-points) to 35 s (20 k-points, bands at 16 k-points) on 4 vCPUs, summing to 2.1 min.", "Our DFT code, HSE06 single point with band energies (20 atoms, 32 k-points, bands at 2 k-points): 1.9 min on 32 vCPUs (AMD EPYC).", "Our DFT code, r²SCAN DFPT Γ-point phonons, permittivity and Born charges with their ground state (20 atoms, 32 k-points, further k-points of its own for the field's response): 2.3 min on 16 vCPUs (AMD EPYC).", "Our DFT code, r²SCAN DFPT Γ-point phonons with their ground state (20 atoms, 126 k-points): 2.0 min on 16 vCPUs (AMD EPYC).", "pydefect, finite-size charge corrections, 39 runs: 2 to 6 s each on 4 vCPUs, summing to 1.8 min.", "Its runs, timed or not, include those on the perfect crystal, and the semilocal search for the defect's structures."]}}